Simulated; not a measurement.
{"formula": "CuGaS0.75Se1.25", "space_group": "I-42d", "property": "random alloy", "of": {"alloy": "CuGa(S1-xSex)2", "x": 0.625}, "method": {"name": "r²SCAN on a special quasirandom cell of 96 atoms, at 0 K and without the entropy of mixing; the gap is HSE06's without spin–orbit coupling, self-consistent on one k-point, plus what a dense mesh adds in the end members, and with degenerate band edges averaged", "program": "The DFT code, and icet 4.0 for the arrangement", "known_error": "In our tests on 14 alloys of tetrahedral semiconductors, the gap (with spin–orbit coupling, where that was calculated) was on average 0.2 eV narrower than the measured one (mostly at low temperature); outside the nitrides the bowing was on average 0.1 eV off, and usually too small; and six alloys' interaction parameters lay on average 0.03 eV from those fitted to phase diagrams, usually above."}, "notes": ["The gap with spin–orbit coupling is HSE06's, less the 0.02 eV that the coupling takes from the end members' gaps in r²SCAN, in proportion.", "The distances are means over each shared site's 4 nearest atoms.", "The formation energy is relative to fcc Cu, α-Ga, trigonal Se and orthorhombic S₈.", "Our list of phases has no other structure of this formula, so none was compared."], "structure": {"cell": {"a": 5.499, "c": 10.872}, "sites": [["Cu", "4a", 0, 0, 0], ["Ga", "4b", 0, 0, 0.5], [{"S": 0.375, "Se": 0.625}, "8d", 0.2477, 0.25, 0.125]], "relaxed_in": "r²SCAN", "starting_structure": "one between the relaxed CuGaS2 and CuGaSe2, both begun in the structure of CuGaS2, which is a measured one from the Crystallography Open Database"}, "values": {"band_gap_eV": 1.61, "band_gap_with_spin_orbit_eV": 1.59, "gap_type": "direct", "valence_top_at": "Γ", "conduction_bottom_at": "Γ", "bowing_at_this_x_eV": 0.15, "end_members_gaps_in_this_structure_eV": {"CuGaS2": 2.15, "CuGaSe2": 1.35}, "mixing_energy_meV_per_atom": 7.1, "interaction_parameter_eV_per_shared_site": 0.061, "formation_energy_eV_per_atom": -0.619, "density_g_per_cm3": 5.17, "volume_Å3_per_atom": 20.55, "volume_above_vegards_law_percent": -0.1, "mean_nearest_neighbour_distances_Å": {"Cu–S": 2.29, "Cu–Se": 2.42, "Ga–S": 2.32, "Ga–Se": 2.42}}, "ground_state": {"method": "r²SCAN", "program": "dft", "energy_above_hull_meV_per_atom": 7}, "notes_on_the_results": {"notes": ["The structure is the supercell's average, in CuGaS2's symmetry, and the atoms lie up to 0.21 Å from its sites. A learned potential took the relaxation's first steps, and DFT finished it."]}, "run_times": {"this_property": ["r²SCAN single point, 7 runs (8 atoms): from 7 s to 15 s (both of those: 75 k-points, spin-polarised) on 4 vCPUs, summing to 83 s.", "r²SCAN relaxation, 2 runs (8 atoms): 6 s (75 k-points, 4 steps) and 14 s (5×5×5 k-mesh, 5 steps) on 4 vCPUs (AMD EPYC).", "r²SCAN relaxation (96 atoms, 2×2×2 k-mesh, 4 steps): 2.3 min on 16 vCPUs (AMD EPYC).", "r²SCAN single point with band energies, 6 runs (8 atoms): from 4 s (75 k-points, bands at 3 k-points) to 24 s (147 k-points, bands at 90 k-points) on 4 vCPUs (AMD EPYC), summing to 65 s.", "r²SCAN single point with band energies (96 atoms, 1 k-point, bands at 1 k-point): 27 s on 16 vCPUs (AMD EPYC).", "The learned potential PET-MAD, first guess at the structure, which DFT may not use (8 atoms): 12 s on 4 vCPUs (AMD EPYC).", "The learned potential PET-MAD, relaxations of the shaken end members, with the choice of their supercell (96 atoms): 60 s on 4 vCPUs (AMD EPYC).", "HSE06 single point with band energies, 4 runs (8 atoms, bands at 1 k-point): from 22 s (12 k-points) to 44 s (5×5×5 k-mesh) on 16 vCPUs (AMD EPYC), summing to 2.0 min.", "icet and the learned potential PET-MAD, search for a special quasirandom structure, and its relaxation to start DFT from (96 atoms): 48 s on 4 vCPUs (AMD EPYC).", "r²SCAN+SOC single point with band energies, 2 runs (8 atoms, 12 k-points, bands at 1 k-point): 14 to 19 s each on 4 vCPUs (AMD EPYC).", "HSE06 single point with unfolded bands (96 atoms, 1 k-point, bands at 1 k-point): 17 min on 32 vCPUs (AMD EPYC).", "Together these used 11 vCPU-hours.", "Its runs, timed or not, include those on its pure end members."]}}